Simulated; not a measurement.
{"formula": "ZnS", "space_group": "F-43m", "property": "the optical frequencies, with the atoms that move in each", "method": {"name": "lattice dynamics at Γ, starting from the crystal as relaxed in B3LYP", "program": "our DFT code", "run_in": "B3LYP", "as_run": ["Our DFT code calculated the vibrations at Γ by perturbation theory in B3LYP, for the relaxed crystal."], "in_general": "The harmonic frequencies at the zone centre of the primitive cell are calculated in the ground state's own method and magnetic order, for a metal or an insulator. They leave out the longitudinal shift, anharmonicity and the rest of the zone, so they can't show that a crystal is stable. Against 15 or more crystals' measurements, r²SCAN's and HSE06's highest frequency was typically 2 or 3% off, more if soft. Our DFT code gives the force constants, or VASP the forces on displaced atoms, from which our own scripts take them. The scripts impose the crystal's symmetry and the acoustic sum rule, and find the modes."}, "notes": ["Our DFT code calculated the vibrations at Γ by perturbation theory in B3LYP, for the relaxed crystal."], "structure": {"cell": {"a": 5.496}, "sites": [["Zn", "4a", 0, 0, 0], ["S", "4c", 0.25, 0.25, 0.25]], "relaxed_in": "B3LYP", "starting_structure": "a measured one from the Crystallography Open Database"}, "values": {"lowest_optical_vibration_at_Γ_in_cm⁻¹": 255, "highest_vibration_at_Γ_without_the_longitudinal_shift_in_cm⁻¹": 255}, "notes_on_the_results": {"notes": ["Optical vibrations at Γ in cm⁻¹: 255 (×3). Its kinetic energy is 67% S and 33% Zn. In a polar crystal these are the transverse frequencies.", "Each element's frequency in cm⁻¹, if one of its atoms moved in every primitive cell, all in step, with the other atoms held, as a root mean square over sites and directions: Zn 146 and S 209. That leaves out the forces between an atom and its own copies, the nearest 3.9 Å away, so an atom that moved alone could be far faster. The root mean square of all the frequencies at Γ, with the three acoustic ones as zero, is 180 cm⁻¹."]}, "run_times": {"this_calculation": ["Our DFT code, B3LYP DFPT Γ-point phonons with their ground state (2 atoms, 7×7×7 k-mesh): 75 s on 16 vCPUs (Intel Xeon)."]}}